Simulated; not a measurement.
{"material": "amorphous SiO₂/largely crystalline HfO₂ with an oxide layer of Y, at 3.6×10¹⁴ cations/cm²", "family": "thinner and thicker dipole layers between amorphous silica and largely crystalline hafnia", "design": {"dopant": "Y", "codopant": null, "share": 50, "cations": 4}, "added_cations_1e14_per_cm2": {"Y": 3.63}, "method": "Learned potentials made this structure. NEP89 quenched the two films, and PET-MAD relaxed them, and then, with every mass set to 25 u, melted the middle of the stack at 5000 K, held it at 3200 K for 4.5 ps, cooled it to 1400 K in 9 ps and then to 100 K, and relaxed it. r²SCAN at 500 eV (PAW, Γ point, dipole correction) then relaxed it for up to 12 steps, towards 0.12 eV/Å. Atoms tagged 0 stayed where the potentials put them, and those tagged 2 moved as one body. The undoped stacks' and crystalline oxides' values were calculated beforehand in the DFT code, with the same PAW files. A threshold shift is the vacuum step of a blank, which is the same stack with a layer of HfO₂, less this stack's. The blank's layer has as many cations as this one. What HSE06 adds to the blank is taken from a blank with eight. No cell was tested for whether bonds still join the silica to the hafnia.", "check_against_measurements": "At this dose the method failed its check. With La, Al and Y, mean shifts from the blank were 0.165 V off, where predicting no shift gives 0.166, though the three came out in the measured order. From the stack with no layer, which wasn't the check's zero, they were 0.05 V off. The measured values were interpolated or scaled from other doses, and the other elements and quantities are unchecked at this one. Measured with Y alone, in other stacks: −0.14 V for 0.1 nm of its oxide, and −0.22 V for 0.7 nm (Zheng et al., IEEE Transactions on Electron Devices, 2022).", "limits": "There is no silicon channel, gate metal or fixed charge, and the layer was put at the interface by hand. The potentials have no explicit long-range electrostatics. PET-MAD's energies favour large dipoles more than r²SCAN's do, so it probably exaggerates differences between layers. The slab's free faces can set its gap. The melt's height is fixed by an assumed volume for each oxide, which the added thickness mostly repeats.", "note": "This is one small glass. Its step scatters from glass to glass by 0.6 to 1.2 V, depending on the layer, so only the mean of many is a prediction. A state's shares are as the DFT code divides it among the atoms, and another division would give other shares.", "zero_of_the_shifts": "The blank only adds HfO₂ to HfO₂, which should shift nothing, yet its vacuum step lies 0.21 ± 0.05 V from that of the stack with no layer, for an unknown cause. So the zero of these shifts is unsure by about that much, and those from the blank were mostly more negative than the measured ones. This layer's mean shift is negative from the blank and positive from the stack with no layer, so the calculation doesn't show which way it moves a threshold.", "threshold_shift_of_all_cells_V": {"mean": -0.165, "standard_error": 0.071, "cells": 128, "mean_from_the_stack_with_no_layer": 0.048}, "r2SCAN": {"vacuum_step_hafnia_less_silica_eV": -1.199, "slab_gap_eV": 4.307, "highest_filled_state_shares": {"O": 0.94, "Si": 0.0, "Hf": 0.03, "Y": 0.03}, "lowest_empty_state_shares": {"O": 0.39, "Si": 0.0, "Hf": 0.6, "Y": 0.01}, "threshold_shift_V": 0.01, "largest_force_left_eV_per_angstrom": 0.114, "dopants": {"Y": {"effective_coordination_number": 5.3, "oxygen_bond_angstrom": 2.259, "share_of_its_oxygens_on_Si": 0.18, "share_of_its_oxygens_on_Hf": 1.0}}, "Si_O_Si_bridges": 43, "oxygens_on_one_Si": 10, "O_O_bonds": 0}, "structure_from_the_learned_potentials": {"cell_angstrom": [10.5, 10.5, 28.0], "elements": "O O Si O O O O O O O Si O O O Si Si O O Si Si O O Si Si O O Si O Si Si O Si Si Si Si Si O Si Si O Si O Si O O O O O Si O O O O O O Si O O O O O O O Si O O Si O O O O O O Hf Hf Hf O O O Hf O O O O O Hf O O O Hf Hf Hf O O O Hf O O O O O Hf O O O O O O O Hf O O O O Hf O Hf O O Hf Hf O O O Hf O O O O O Hf O Hf Hf Hf Hf O Hf O O O Hf O Hf Y O Y Y O O Y O O O", "tags": "1010001011010010111101101000001110001111111110101111000010000010000101112211222121112211111212222121121221212212111112122111222222211112111222211111111111", "positions_angstrom": [[8.619, 8.452, 10.085], [10.096, 2.97, 6.099], [1.272, 0.391, 13.63], [10.276, 7.886, 8.223], [8.275, 9.634, 7.579], [0.673, 5.413, 7.341], [8.17, 3.867, 10.504], [6.567, 9.819, 5.434], [1.139, 6.39, 9.803], [0.833, 0.831, 12.142], [7.968, 6.648, 6.448], [3.183, 9.016, 16.565], [10.433, 0.871, 7.644], [6.603, 4.826, 8.44], [7.497, 6.331, 12.567], [10.237, 1.318, 6.089], [2.877, 0.623, 13.716], [0.6, 1.359, 14.751], [0.87, 2.669, 15.659], [1.649, 5.092, 10.613], [8.426, 7.992, 5.592], [5.247, 1.638, 12.762], [4.775, 2.981, 11.942], [3.906, 7.888, 7.998], [10.038, 9.492, 16.832], [9.047, 0.356, 5.465], [1.273, 0.52, 8.475], [5.052, 3.951, 6.619], [8.095, 9.594, 5.966], [8.754, 8.41, 8.531], [5.659, 3.733, 10.8], [4.832, 8.814, 10.926], [3.088, 2.774, 9.622], [2.573, 0.771, 5.935], [4.541, 2.48, 7.07], [5.128, 10.182, 6.1], [4.006, 10.014, 11.642], [10.282, 0.468, 10.989], [7.925, 9.045, 11.386], [6.219, 6.124, 13.585], [6.832, 4.646, 10.094], [6.388, 9.364, 10.987], [4.304, 0.28, 13.034], [2.641, 4.318, 9.555], [4.638, 7.464, 11.757], [2.347, 10.496, 7.371], [0.344, 3.955, 14.885], [4.578, 6.407, 7.85], [9.641, 3.387, 10.089], [0.344, 4.141, 10.874], [6.974, 5.996, 11.029], [9.68, 1.816, 10.377], [7.896, 7.128, 8.017], [5.435, 1.147, 6.781], [3.135, 2.264, 6.274], [9.962, 4.317, 7.062], [8.986, 10.238, 11.719], [4.354, 2.448, 8.676], [2.32, 7.533, 7.76], [6.473, 6.124, 6.091], [8.878, 5.3, 6.338], [1.109, 0.936, 5.254], [4.219, 8.557, 9.448], [0.96, 6.769, 8.235], [9.624, 3.639, 8.508], [4.681, 8.892, 6.985], [5.628, 5.337, 7.242], [1.867, 1.853, 9.158], [3.78, 10.468, 5.175], [0.671, 9.434, 13.942], [3.445, 2.476, 11.175], [0.626, 10.208, 9.772], [5.769, 5.662, 20.814], [7.024, 2.16, 22.395], [9.561, 5.469, 15.0], [5.745, 1.896, 18.609], [8.492, 5.664, 21.001], [5.77, 2.161, 20.813], [5.732, 0.411, 22.77], [3.576, 3.915, 17.379], [5.73, 7.417, 22.77], [4.576, 3.586, 19.088], [4.44, 0.335, 19.168], [1.737, 0.163, 18.664], [0.477, 3.913, 22.762], [9.608, 7.412, 21.288], [1.841, 3.766, 18.77], [1.655, 7.831, 18.356], [9.727, 0.545, 19.111], [3.304, 9.253, 18.492], [6.191, 10.224, 15.757], [7.026, 9.159, 22.395], [6.817, 0.122, 17.888], [3.244, 2.163, 21.01], [5.772, 9.157, 20.812], [9.606, 3.912, 21.287], [0.478, 0.412, 22.762], [2.344, 2.764, 16.264], [8.494, 9.161, 21.002], [8.419, 7.153, 15.332], [7.969, 7.929, 12.57], [4.356, 7.415, 21.3], [10.427, 2.332, 17.009], [8.173, 7.41, 22.818], [2.918, 3.912, 22.822], [9.658, 7.456, 19.19], [5.73, 3.915, 22.77], [9.788, 4.055, 19.208], [8.171, 3.912, 22.814], [1.769, 9.161, 22.395], [9.996, 5.457, 17.149], [0.476, 7.412, 22.762], [8.027, 9.834, 15.23], [7.08, 1.568, 15.515], [8.246, 4.669, 17.908], [3.599, 6.801, 14.649], [0.869, 1.984, 18.791], [0.52, 5.656, 20.806], [5.932, 8.465, 16.707], [1.77, 5.66, 22.394], [7.025, 5.662, 22.395], [0.524, 7.055, 15.206], [7.836, 4.548, 15.853], [4.865, 2.233, 16.84], [9.607, 0.413, 21.289], [3.242, 9.165, 21.009], [2.917, 0.413, 22.825], [3.242, 5.664, 21.008], [0.516, 2.16, 20.808], [8.173, 0.411, 22.817], [4.358, 0.413, 21.301], [7.488, 2.809, 18.111], [0.136, 9.132, 18.691], [9.643, 8.707, 15.052], [2.324, 7.293, 16.048], [4.358, 3.915, 21.298], [4.63, 4.009, 13.191], [4.119, 6.025, 12.951], [4.495, 7.771, 19.135], [0.519, 9.158, 20.807], [8.49, 2.162, 21.001], [1.771, 2.162, 22.394], [2.916, 7.412, 22.823], [0.798, 5.565, 18.65], [5.951, 3.269, 15.104], [8.738, 5.476, 13.146], [6.592, 8.308, 18.773], [6.33, 6.537, 15.864], [2.468, 5.471, 11.944], [5.163, 9.954, 14.105], [8.639, 1.005, 16.974], [7.11, 6.266, 18.022], [2.399, 5.674, 17.228], [4.94, 4.839, 16.224]]}, "structure_after_r2SCAN": {"cell_angstrom": [10.5, 10.5, 28.0], "elements": "O O Si O O O O O O O Si O O O Si Si O O Si Si O O Si Si O O Si O Si Si O Si Si Si Si Si O Si Si O Si O Si O O O O O Si O O O O O O Si O O O O O O O Si O O Si O O O O O O Hf Hf Hf O O O Hf O O O O O Hf O O O Hf Hf Hf O O O Hf O O O O O Hf O O O O O O O Hf O O O O Hf O Hf O O Hf Hf O O O Hf O O O O O Hf O Hf Hf Hf Hf O Hf O O O Hf O Hf Y O Y Y O O Y O O O", "tags": "1010001011010010111101101000001110001111111110101111000010000010000101112211222121112211111212222121121221212212111112122111222222211112111222211111111111", "positions_angstrom": [[8.59, 8.474, 10.076], [10.096, 2.97, 6.099], [1.237, 0.46, 13.579], [10.276, 7.886, 8.223], [8.275, 9.634, 7.579], [0.673, 5.413, 7.341], [8.161, 3.925, 10.512], [6.567, 9.819, 5.434], [1.094, 6.394, 9.8], [0.801, 0.895, 12.094], [7.968, 6.648, 6.448], [3.116, 9.151, 16.44], [10.433, 0.871, 7.644], [6.603, 4.826, 8.44], [7.431, 6.403, 12.501], [10.237, 1.318, 6.089], [2.838, 0.72, 13.659], [0.523, 1.419, 14.675], [0.765, 2.757, 15.55], [1.622, 5.092, 10.584], [8.426, 7.992, 5.592], [5.201, 1.728, 12.746], [4.718, 3.064, 11.923], [3.906, 7.888, 7.998], [9.932, 9.582, 16.696], [9.047, 0.356, 5.465], [1.273, 0.52, 8.475], [5.052, 3.951, 6.619], [8.095, 9.594, 5.966], [8.754, 8.41, 8.531], [5.638, 3.786, 10.796], [4.796, 8.912, 10.895], [3.068, 2.797, 9.595], [2.573, 0.771, 5.935], [4.541, 2.48, 7.07], [5.128, 10.182, 6.1], [3.968, 10.156, 11.534], [10.253, 0.496, 10.958], [7.876, 9.109, 11.347], [6.154, 6.164, 13.507], [6.816, 4.685, 10.086], [6.353, 9.454, 10.924], [4.252, 0.368, 12.96], [2.608, 4.338, 9.501], [4.585, 7.602, 11.78], [2.347, 10.496, 7.371], [0.261, 4.027, 14.735], [4.578, 6.407, 7.85], [9.615, 3.4, 10.086], [0.337, 4.122, 10.867], [6.916, 6.07, 10.962], [9.617, 1.825, 10.341], [7.896, 7.128, 8.017], [5.435, 1.147, 6.781], [3.135, 2.264, 6.274], [9.962, 4.317, 7.062], [8.96, 10.27, 11.697], [4.354, 2.448, 8.676], [2.32, 7.533, 7.76], [6.473, 6.124, 6.091], [8.878, 5.3, 6.338], [1.109, 0.936, 5.254], [4.202, 8.581, 9.43], [0.96, 6.769, 8.235], [9.624, 3.639, 8.508], [4.681, 8.892, 6.985], [5.628, 5.337, 7.242], [1.857, 1.863, 9.14], [3.78, 10.468, 5.175], [0.681, 9.488, 13.893], [3.399, 2.547, 11.159], [0.609, 10.217, 9.766], [5.676, 5.76, 20.676], [6.93, 2.258, 22.258], [9.499, 5.557, 14.905], [5.646, 1.997, 18.48], [8.399, 5.762, 20.863], [5.676, 2.259, 20.676], [5.638, 0.509, 22.632], [3.488, 4.028, 17.259], [5.637, 7.515, 22.632], [4.492, 3.698, 18.962], [4.349, 0.439, 19.033], [1.628, 0.282, 18.534], [0.384, 4.011, 22.624], [9.515, 7.511, 21.151], [1.756, 3.875, 18.664], [1.558, 7.951, 18.188], [9.625, 0.644, 18.974], [3.201, 9.378, 18.362], [6.102, 10.295, 15.647], [6.933, 9.257, 22.258], [6.716, 0.203, 17.763], [3.151, 2.261, 20.872], [5.679, 9.256, 20.674], [9.513, 4.011, 21.15], [0.384, 0.51, 22.625], [2.225, 2.856, 16.189], [8.4, 9.26, 20.864], [8.341, 7.239, 15.219], [7.878, 8.004, 12.533], [4.263, 7.513, 21.162], [10.291, 2.455, 16.881], [8.08, 7.509, 22.681], [2.825, 4.011, 22.684], [9.574, 7.556, 19.053], [5.637, 4.013, 22.633], [9.708, 4.131, 19.075], [8.078, 4.011, 22.676], [1.675, 9.26, 22.257], [9.911, 5.538, 17.03], [0.383, 7.51, 22.625], [7.94, 9.925, 15.103], [6.968, 1.638, 15.417], [8.162, 4.744, 17.787], [3.497, 6.895, 14.588], [0.762, 2.112, 18.653], [0.426, 5.755, 20.668], [5.862, 8.536, 16.59], [1.677, 5.758, 22.256], [6.932, 5.761, 22.257], [0.425, 7.138, 15.097], [7.765, 4.633, 15.746], [4.758, 2.343, 16.728], [9.514, 0.511, 21.152], [3.148, 9.263, 20.872], [2.824, 0.511, 22.687], [3.149, 5.762, 20.87], [0.423, 2.259, 20.67], [8.08, 0.509, 22.679], [4.264, 0.511, 21.163], [7.391, 2.897, 17.986], [0.031, 9.242, 18.557], [9.551, 8.793, 14.92], [2.211, 7.432, 15.955], [4.265, 4.013, 21.16], [4.553, 4.095, 13.156], [4.057, 6.118, 12.918], [4.382, 7.879, 19.0], [0.425, 9.256, 20.67], [8.396, 2.26, 20.863], [1.677, 2.26, 22.256], [2.823, 7.511, 22.685], [0.714, 5.667, 18.521], [5.896, 3.368, 15.015], [8.687, 5.561, 13.047], [6.495, 8.39, 18.651], [6.266, 6.612, 15.771], [2.451, 5.504, 11.893], [5.101, 9.98, 13.982], [8.541, 1.072, 16.847], [7.034, 6.34, 17.909], [2.306, 5.787, 17.103], [4.859, 4.935, 16.112]]}, "run_times": ["melt and quench of 2 cells with the learned potential PET-MAD, 64 runs (154 atoms): 2,004 to 4,438 s each on 4 vCPUs (AMD EPYC, Intel Xeon).", "r²SCAN relaxation, 128 runs (154 atoms): 98 to 738 s each on 16 vCPUs (AMD EPYC, Intel Xeon).", "HSE06 single point, 4 runs (154 atoms): 364 to 607 s each on 16 vCPUs (AMD EPYC)."]}